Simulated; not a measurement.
{"formula": "Cs2K2CdSb2", "space_group": "R-3m", "property": "Mössbauer parameters", "of": {"nucleus": "121Sb"}, "method": {"name": "r²SCAN+rVV10", "program": "dft", "known_error": "In our tests its isomer shifts missed 16 measured ones by 0.5 mm/s on average, and its quadrupole couplings missed 83 measured ones of various elements, three of them Sb's, by 10% in the median."}, "notes": ["The parameters are for atoms at rest. Velocities are for the γ ray of 37.13 keV. The coupling is eQVzz, for the ground level's tabulated quadrupole moment Q of −543 mb (Stone, IAEA, INDC(NDS)-0833, 2021).", "The isomer shift is against InSb, from the density at the nucleus by a straight line that is fitted to the measured shifts of 16 sites. In our tests that line put InSb itself at +0.47 mm/s, and not at zero. How well it ranks similar crystals hasn't been tested.", "Spin–orbit coupling is left out, which can move the gradients at and beside Sb. In our tests it moved some heavy elements' by next to nothing, and Bi's in Bi₂Se₃ by over half.", "The remaining notes are on the crystal's structure and ground state.", "Without spin–orbit coupling, a narrow gap in r²SCAN+rVV10 of a compound of Sb, Te, Hg or Tl can be too wide as well as too narrow."], "structure": {"cell": {"a": 6.138, "c": 31.842}, "sites": [["Cs", "6c", 0, 0, 0.2046], ["K", "6c", 0, 0, 0.3827], ["Cd", "3a", 0, 0, 0], ["Sb", "6c", 0, 0, 0.0831]], "relaxed_in": "r²SCAN+rVV10", "starting_structure": "a calculated one from the Open Quantum Materials Database"}, "values": {"sites": {"Sb": {"isomer_shift_mm_per_s": 0.52, "quadrupole_coupling_mm_per_s": -6.9, "Vzz_1e21_V_per_m2": 15.7, "asymmetry": 0, "Vzz_axis": "along c (towards a neighbouring Cd)"}}}, "ground_state": {"method": "r²SCAN+rVV10", "program": "dft", "energy_above_hull_meV_per_atom": 32, "magnetic_order": "none"}, "notes_on_the_results": {"notes": ["By Löwdin's projections, Sb's valence shell holds 1.70 s and 4.34 p electrons, of which the p orbital along the axis of Vzz holds 1.31 electrons, and the two across it 1.51 each on average. These counts move charge from anions to cations, so they compare only between sites with like neighbours, and to about 0.03 electron. In our tests an imbalance of under 0.2 electron followed the gradient poorly. In a few test crystals an s electron was worth about −19 mm/s of shift, and a p electron +1."]}, "run_times": {"this_property": ["r²SCAN+rVV10 single point with electric field gradients (7 atoms, 108 k-points): 29 s on 4 vCPUs (Intel Xeon).", "r²SCAN+rVV10 single point (7 atoms, 108 k-points): 37 s on 4 vCPUs (Intel Xeon).", "Together these used 4.4 vCPU-minutes."]}}